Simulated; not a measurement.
{"formula": "MgNiBi", "space_group": "P4/nmm", "property": "optical response and colour of a metal", "method": {"name": "r²SCAN", "program": "dft", "known_error": "In our tests on 21 metals, its reflectance near 633 nm missed the measured one by 4 percentage points in the median, but by 19 to 28 in copper, TiN and AuAl₂, and in an earlier test by 38 in VN."}, "notes": ["The spectrum is that of independent particles, without local fields or spin–orbit coupling. The free electrons' damping isn't calculated, but taken as 0.1 eV. The transitions between bands are smeared by 0.1 eV, and their lifetimes, which would smooth peaks and dips, are left out.", "A reflectance is a flat surface's at normal incidence, and the colour is that of its mirror reflection in daylight. They and ε are means over polarisations. The film is free-standing and has that mean ε, and the sunlight is AM1.5G. The sphere is far smaller than the wavelength, and a value for a range is a mean over photon energy.", "The lowest plasmon is taken as the first energy at which ε₁ rises through zero with an ε₂ under 2, or under 5 if that zero is sharp. The strongest peak of energy loss can lie far higher. Over 8 eV ε₁ often grazes zero, so the plasmon can be many eV wide, and another zero could have counted. Its energy hasn't been tested against measurement."], "values": {"unscreened_plasma_energy_of_free_electrons_eV": 4.16, "least_unscreened_plasma_energy_over_polarisations_eV": 3.59, "polarisation_of_plasmon_and_onset": "across c", "lowest_plasmon_eV": 14.29, "interband_onset_eV": null, "reflectance_percent": {"450 nm": 44, "550 nm": 39, "633 nm": 37, "650 nm": 36}, "permittivity_at_633_nm": {"ε1": 9.2, "ε2": 10}, "interband_ε2": {"0.5 eV": 25, "0.75 eV": 25, "1 eV": 18, "1.25 eV": 9.9, "1.5 eV": 7.4, "2 eV": 10, "3 eV": 18, "5 eV": 14}, "colour_CIELAB": {"L*": 69, "a*": -1, "b*": -6, "C*": 6}, "sunlight_absorbed_by_an_opaque_piece_percent": 53, "daylight_through_a_10_nm_film_percent": 34, "width_of_hyperbolic_range_eV": 0.0, "absorption_of_a_small_sphere_in_water_um2_per_um3": {"400 to 700 nm": 11, "700 to 1350 nm": 11}, "mean_interband_ε2_from_800_to_2500_nm": 17}, "structure": {"origin_choice": 2, "cell": {"a": 4.34, "c": 6.262}, "sites": [["Mg", "2c", 0.25, 0.25, 0.2495], ["Ni", "2a", 0.75, 0.25, 0], ["Bi", "2c", 0.25, 0.25, 0.7353]], "relaxed_in": "r²SCAN", "starting_structure": "a calculated one from the Alexandria database"}, "ground_state": {"method": "r²SCAN", "program": "dft", "energy_above_hull_meV_per_atom": 49, "magnetic_order": "none"}, "notes_on_the_results": {"notes": ["The free electrons' plasma energy is 4.16 eV (4.4 across c and 3.6 along c). The plasmon is given for light polarised across c, where the crystal conducts best. That polarisation's ε₁ first rises through zero at 1.47 eV, but with an ε₂ of 7.3 that is too damped to count as a plasmon. The lowest zero that is sharp, or has little loss, is the plasmon at 14.29 eV.", "Up to 8 eV, the mean ε₂ of the transitions between bands has local peaks of 18 at 3.0 eV and 15 at 4.3 eV. For light polarised across c, the ε₂ of the transitions between bands is already over 1 at 0.3 eV, the lowest energy that is looked at, so no onset is given. A clear window, in which it stays under 1 just above the plasmon, is looked for only where the plasmon lies under 5 eV.", "Between 0.5 and 5 eV, a small sphere of it in water absorbs with its most prominent peak at 1.43 eV, where its cross-section for each volume is 16 μm² per μm³ and ε is −1.4 + 7.6i for the polarisation that absorbs most. By 5 eV that cross-section has risen further, to 38. The sphere's plasmon needs ε₁ near −3.5 and a small ε₂.", "From 1.25 eV to 1.47 eV, ε₁ is negative for one polarisation and positive for another, and that is the widest of several such stretches. But to count as hyperbolic it has to be larger in size than ε₂ in both, and no such range is 0.05 eV wide. Within that stretch it comes nearest at 1.36 eV, where ε is −4.0 + 8.4i across c and 2.0 + 11i along c.", "The remaining notes are on the crystal's structure and ground state.", "The crystal lies 49 meV per atom above another structure of this formula, one from the Materials Project in space group F-43m."]}, "run_times": {"this_property": ["r²SCAN single point with independent-particle optics (6 atoms, 490 k-points, 245-point k-mesh for the optics, 89 bands, k·p interpolation between the k-points): 37 s on 4 vCPUs (Intel Xeon)."]}}